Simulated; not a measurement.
{"material": "amorphous SiO₂/largely crystalline HfO₂ with an oxide layer of B, at 3.6×10¹⁴ cations/cm²", "family": "thinner and thicker dipole layers between amorphous silica and largely crystalline hafnia", "design": {"dopant": "B", "codopant": null, "share": 50, "cations": 4}, "added_cations_1e14_per_cm2": {"B": 3.63}, "method": "Learned potentials made this structure. NEP89 quenched the two films, and PET-MAD relaxed them, and then, with every mass set to 25 u, melted the middle of the stack at 5000 K, held it at 3200 K for 4.5 ps, cooled it to 1400 K in 9 ps and then to 100 K, and relaxed it. r²SCAN at 500 eV (PAW, Γ point, dipole correction) then relaxed it for up to 12 steps, towards 0.12 eV/Å. Atoms tagged 0 stayed where the potentials put them, and those tagged 2 moved as one body. The undoped stacks' and crystalline oxides' values were calculated beforehand in the DFT code, with the same PAW files. A threshold shift is the vacuum step of a blank, which is the same stack with a layer of HfO₂, less this stack's. The blank's layer has as many cations as this one. What HSE06 adds to the blank is taken from a blank with eight. No cell was tested for whether bonds still join the silica to the hafnia.", "check_against_measurements": "At this dose the method failed its check. With La, Al and Y, mean shifts from the blank were 0.165 V off, where predicting no shift gives 0.166, though the three came out in the measured order. From the stack with no layer, which wasn't the check's zero, they were 0.05 V off. The measured values were interpolated or scaled from other doses, and the other elements and quantities are unchecked at this one. No measured shift was compared for B.", "limits": "There is no silicon channel, gate metal or fixed charge, and the layer was put at the interface by hand. The potentials have no explicit long-range electrostatics. PET-MAD's energies favour large dipoles more than r²SCAN's do, so it probably exaggerates differences between layers. The slab's free faces can set its gap. The melt's height is fixed by an assumed volume for each oxide, which the added thickness mostly repeats.", "note": "This is one small glass. Its step scatters from glass to glass by 0.6 to 1.2 V, depending on the layer, so only the mean of many is a prediction. A state's shares are as the DFT code divides it among the atoms, and another division would give other shares.", "zero_of_the_shifts": "The blank only adds HfO₂ to HfO₂, which should shift nothing, yet its vacuum step lies 0.21 ± 0.05 V from that of the stack with no layer, for an unknown cause. So the zero of these shifts is unsure by about that much, and those from the blank were mostly more negative than the measured ones. This layer's mean shift is negative from the blank and positive from the stack with no layer, so the calculation doesn't show which way it moves a threshold.", "threshold_shift_of_all_cells_V": {"mean": -0.098, "standard_error": 0.08, "cells": 127, "mean_from_the_stack_with_no_layer": 0.111}, "r2SCAN": {"vacuum_step_hafnia_less_silica_eV": -1.51, "slab_gap_eV": 4.07, "highest_filled_state_shares": {"Si": 0.01, "O": 0.95, "Hf": 0.03, "B": 0.01}, "lowest_empty_state_shares": {"Si": 0.0, "O": 0.38, "Hf": 0.62, "B": 0.0}, "threshold_shift_V": 0.329, "largest_force_left_eV_per_angstrom": 0.074, "dopants": {"B": {"effective_coordination_number": 2.96, "oxygen_bond_angstrom": 1.372, "share_of_its_oxygens_on_Si": 0.08, "share_of_its_oxygens_on_Hf": 0.92}}, "Si_O_Si_bridges": 46, "oxygens_on_one_Si": 4, "O_O_bonds": 0}, "structure_from_the_learned_potentials": {"cell_angstrom": [10.5, 10.5, 28.0], "elements": "Si O O O O O O O O O Si Si O Si O O O O O Si O O Si Si Si O O Si O O O O O Si Si Si Si O O O Si O Si O O Si O Si O O O O O O O Si Si O O Si O Si Si O O Si O O O O O Si Hf Hf O Hf Hf O O O Hf O Hf O O O O O O O O O O O Hf Hf O O O O O O O O O O O Hf O O O Hf O Hf Hf O Hf O O Hf O Hf Hf O O Hf O O Hf O O Hf Hf O Hf O O O Hf O Hf O O Hf O O O O B B O B O B", "tags": "0100100000001111101000011001101000111101010101101010101100100110000111101112121222122222222111221122211212211212121112121222111221112121111212211111111111", "positions_angstrom": [[1.001, 0.464, 6.45], [0.392, 9.242, 10.513], [0.733, 9.462, 5.823], [10.414, 1.648, 6.108], [3.015, 8.928, 12.438], [9.079, 9.995, 8.787], [3.467, 5.588, 7.662], [7.79, 6.24, 5.462], [2.524, 7.428, 5.837], [0.857, 7.606, 7.775], [3.625, 1.691, 6.913], [9.263, 5.832, 6.044], [10.012, 1.085, 10.514], [4.411, 9.518, 11.908], [7.448, 1.008, 12.152], [9.629, 2.534, 12.575], [7.072, 6.387, 11.782], [1.061, 4.887, 8.011], [9.384, 9.337, 12.897], [0.24, 6.236, 8.404], [2.949, 3.075, 7.4], [9.174, 3.035, 8.141], [0.988, 7.881, 6.172], [8.488, 5.808, 11.257], [1.792, 5.275, 10.771], [4.939, 6.402, 5.514], [7.831, 2.153, 6.084], [10.385, 3.978, 12.737], [9.287, 7.236, 11.09], [4.55, 7.909, 7.594], [5.202, 1.7, 10.447], [6.599, 3.22, 8.141], [0.977, 0.293, 8.056], [2.572, 4.368, 8.274], [8.806, 1.698, 11.46], [10.488, 10.427, 9.437], [2.426, 7.444, 12.751], [7.333, 8.96, 10.617], [10.41, 6.859, 5.452], [5.437, 8.305, 12.302], [3.802, 6.824, 6.629], [7.873, 2.473, 10.393], [9.294, 2.764, 6.518], [8.242, 4.872, 9.912], [5.089, 1.95, 6.246], [6.411, 7.706, 11.16], [2.798, 4.371, 9.858], [7.906, 3.385, 9.118], [0.915, 4.15, 11.5], [3.947, 0.714, 8.147], [4.932, 0.358, 12.634], [9.305, 6.053, 7.669], [9.164, 5.041, 12.513], [6.349, 5.993, 7.624], [2.716, 6.235, 11.692], [5.864, 1.525, 11.94], [7.565, 9.588, 9.118], [6.233, 4.165, 5.687], [0.74, 6.243, 9.96], [6.339, 5.727, 6.017], [6.504, 0.295, 8.892], [4.966, 0.504, 9.39], [10.188, 8.417, 11.79], [2.498, 0.951, 6.002], [7.126, 8.416, 8.098], [6.422, 2.822, 6.554], [9.533, 4.225, 5.792], [6.162, 3.615, 14.679], [5.58, 7.168, 9.882], [5.527, 2.948, 12.562], [4.394, 9.76, 10.292], [5.906, 7.376, 8.329], [2.011, 7.997, 18.49], [8.696, 4.554, 18.163], [7.018, 9.114, 18.944], [8.751, 6.964, 22.119], [5.001, 5.175, 17.914], [1.747, 8.218, 20.535], [1.961, 3.903, 16.588], [1.75, 0.243, 20.73], [3.5, 9.63, 21.019], [5.25, 8.218, 20.537], [7.23, 2.467, 15.852], [0.003, 5.814, 22.543], [3.5, 3.007, 22.49], [8.75, 5.491, 20.733], [10.5, 8.254, 22.492], [5.248, 2.967, 20.534], [6.996, 3.006, 22.489], [6.999, 8.256, 22.494], [3.501, 0.567, 22.543], [0.378, 9.244, 15.47], [3.372, 9.382, 18.854], [5.415, 0.217, 17.792], [3.5, 4.379, 21.019], [10.5, 9.628, 21.021], [0.155, 1.722, 17.974], [8.816, 6.636, 17.714], [0.0, 3.005, 22.488], [6.999, 0.566, 22.548], [1.75, 2.968, 20.534], [3.078, 6.877, 14.161], [0.166, 8.936, 18.823], [3.501, 5.816, 22.546], [3.847, 3.766, 14.007], [8.749, 8.218, 20.537], [5.252, 0.242, 20.729], [8.802, 8.72, 18.13], [8.944, 0.141, 17.468], [5.249, 5.493, 20.73], [4.198, 5.525, 16.079], [6.999, 9.629, 21.023], [0.835, 7.67, 12.682], [1.751, 6.963, 22.117], [4.81, 2.0, 18.646], [4.973, 9.129, 16.174], [9.143, 9.943, 14.827], [8.749, 0.242, 20.734], [5.577, 3.159, 17.287], [5.25, 1.714, 22.117], [3.614, 4.084, 18.916], [8.75, 1.714, 22.119], [5.249, 6.964, 22.119], [6.998, 5.817, 22.543], [0.765, 4.276, 14.04], [2.497, 4.781, 14.96], [8.412, 2.458, 17.652], [0.0, 0.566, 22.544], [1.751, 1.715, 22.117], [6.667, 6.768, 14.578], [5.958, 6.965, 17.214], [8.329, 6.541, 15.698], [6.998, 4.38, 21.018], [0.063, 4.371, 18.89], [0.001, 4.379, 21.018], [3.76, 6.875, 18.502], [6.86, 4.74, 18.913], [8.227, 4.553, 16.202], [5.183, 8.524, 18.343], [1.753, 5.493, 20.727], [4.982, 7.206, 15.314], [3.496, 8.257, 22.489], [8.749, 2.968, 20.535], [1.617, 3.009, 18.293], [6.047, 0.792, 15.585], [3.015, 1.587, 18.285], [10.195, 6.958, 15.171], [8.636, 1.332, 14.986], [5.483, 10.44, 16.426], [0.546, 7.898, 15.719], [8.207, 8.622, 16.059], [9.367, 1.411, 17.723], [1.516, 7.504, 16.619], [5.164, 3.454, 13.785]]}, "structure_after_r2SCAN": {"cell_angstrom": [10.5, 10.5, 28.0], "elements": "Si O O O O O O O O O Si Si O Si O O O O O Si O O Si Si Si O O Si O O O O O Si Si Si Si O O O Si O Si O O Si O Si O O O O O O O Si Si O O Si O Si Si O O Si O O O O O Si Hf Hf O Hf Hf O O O Hf O Hf O O O O O O O O O O O Hf Hf O O O O O O O O O O O Hf O O O Hf O Hf Hf O Hf O O Hf O Hf Hf O O Hf O O Hf O O Hf Hf O Hf O O O Hf O Hf O O Hf O O O O B B O B O B", "tags": "0100100000001111101000011001101000111101010101101010101100100110000111101112121222122222222111221122211212211212121112121222111221112121111212211111111111", "positions_angstrom": [[1.001, 0.464, 6.45], [0.391, 9.215, 10.49], [0.733, 9.462, 5.823], [10.414, 1.648, 6.108], [3.008, 8.855, 12.416], [9.079, 9.995, 8.787], [3.467, 5.588, 7.662], [7.79, 6.24, 5.462], [2.524, 7.428, 5.837], [0.857, 7.606, 7.775], [3.625, 1.691, 6.913], [9.263, 5.832, 6.044], [10.002, 1.056, 10.523], [4.391, 9.483, 11.891], [7.406, 0.957, 12.112], [9.577, 2.487, 12.578], [7.062, 6.38, 11.773], [1.061, 4.887, 8.011], [9.323, 9.296, 12.829], [0.24, 6.236, 8.404], [2.949, 3.075, 7.4], [9.174, 3.035, 8.141], [0.988, 7.881, 6.172], [8.464, 5.791, 11.235], [1.755, 5.222, 10.76], [4.939, 6.402, 5.514], [7.831, 2.153, 6.084], [10.318, 3.933, 12.699], [9.278, 7.203, 11.044], [4.55, 7.909, 7.594], [5.166, 1.686, 10.431], [6.599, 3.22, 8.141], [0.977, 0.293, 8.056], [2.572, 4.368, 8.274], [8.773, 1.656, 11.447], [10.491, 10.416, 9.432], [2.385, 7.385, 12.736], [7.334, 8.951, 10.61], [10.41, 6.859, 5.452], [5.44, 8.298, 12.289], [3.802, 6.824, 6.629], [7.87, 2.457, 10.38], [9.294, 2.764, 6.518], [8.223, 4.866, 9.891], [5.089, 1.95, 6.246], [6.41, 7.7, 11.148], [2.778, 4.332, 9.858], [7.906, 3.385, 9.118], [0.84, 4.104, 11.455], [3.947, 0.714, 8.147], [4.888, 0.332, 12.615], [9.305, 6.053, 7.669], [9.106, 5.004, 12.493], [6.349, 5.993, 7.624], [2.678, 6.162, 11.704], [5.826, 1.49, 11.916], [7.565, 9.588, 9.118], [6.233, 4.165, 5.687], [0.74, 6.231, 9.959], [6.339, 5.727, 6.017], [6.504, 0.295, 8.892], [4.96, 0.484, 9.382], [10.166, 8.388, 11.75], [2.498, 0.951, 6.002], [7.126, 8.416, 8.098], [6.422, 2.822, 6.554], [9.533, 4.225, 5.792], [6.023, 3.506, 14.702], [5.575, 7.158, 9.877], [5.511, 2.915, 12.54], [4.387, 9.733, 10.276], [5.906, 7.376, 8.329], [1.815, 7.839, 18.438], [8.521, 4.448, 18.128], [6.819, 8.939, 18.906], [8.552, 6.742, 22.076], [4.828, 4.997, 17.878], [1.548, 7.997, 20.492], [1.84, 3.754, 16.532], [1.551, 0.022, 20.686], [3.301, 9.409, 20.975], [5.051, 7.997, 20.494], [7.068, 2.322, 15.849], [-0.196, 5.593, 22.499], [3.301, 2.786, 22.447], [8.551, 5.27, 20.69], [10.301, 8.032, 22.448], [5.049, 2.746, 20.49], [6.797, 2.785, 22.446], [6.8, 8.035, 22.451], [3.302, 0.346, 22.5], [0.206, 9.191, 15.418], [3.174, 9.208, 18.817], [5.216, 0.048, 17.761], [3.301, 4.157, 20.975], [10.301, 9.407, 20.978], [-0.009, 1.566, 17.896], [8.674, 6.512, 17.66], [-0.198, 2.784, 22.444], [6.8, 0.345, 22.505], [1.551, 2.747, 20.49], [2.996, 6.794, 14.152], [-0.034, 8.785, 18.791], [3.302, 5.595, 22.502], [3.736, 3.632, 13.939], [8.55, 7.997, 20.494], [5.053, 0.021, 20.686], [8.608, 8.592, 18.081], [8.73, 0.018, 17.455], [5.05, 5.271, 20.687], [4.083, 5.36, 16.033], [6.8, 9.408, 20.98], [0.802, 7.647, 12.661], [1.552, 6.742, 22.074], [4.6, 1.816, 18.609], [4.83, 8.977, 16.129], [8.967, 9.837, 14.765], [8.55, 0.021, 20.691], [5.393, 2.972, 17.265], [5.052, 1.492, 22.074], [3.431, 3.905, 18.875], [8.551, 1.493, 22.075], [5.05, 6.742, 22.076], [6.799, 5.596, 22.5], [0.679, 4.236, 14.005], [2.418, 4.652, 14.927], [8.258, 2.345, 17.621], [-0.198, 0.345, 22.501], [1.552, 1.494, 22.073], [6.533, 6.626, 14.54], [5.798, 6.806, 17.2], [8.204, 6.413, 15.641], [6.8, 4.158, 20.975], [-0.117, 4.197, 18.847], [-0.198, 4.158, 20.974], [3.555, 6.708, 18.418], [6.677, 4.572, 18.871], [8.072, 4.438, 16.173], [4.993, 8.355, 18.308], [1.554, 5.272, 20.684], [4.866, 7.062, 15.298], [3.297, 8.036, 22.445], [8.55, 2.746, 20.492], [1.439, 2.854, 18.227], [5.901, 0.638, 15.568], [2.812, 1.413, 18.242], [10.038, 6.901, 15.094], [8.493, 1.219, 14.967], [5.324, 10.282, 16.396], [0.388, 7.845, 15.646], [8.047, 8.494, 16.01], [9.194, 1.281, 17.682], [1.361, 7.445, 16.537], [5.07, 3.359, 13.761]]}, "run_times": ["melt and quench of 2 cells with the learned potential PET-MAD, 64 runs (154 atoms): 2,157 to 5,452 s each on 4 vCPUs (AMD EPYC, Intel Xeon).", "r²SCAN relaxation, 128 runs (154 atoms): 102 to 802 s each on 16 vCPUs (AMD EPYC, Intel Xeon).", "HSE06 single point, 4 runs (154 atoms): 323 to 417 s each on 16 vCPUs (AMD EPYC)."]}